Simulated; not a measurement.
{"formula": "Mg2TeO5", "space_group": "C2/c", "property": "band gap under pressure", "method": {"name": "r²SCAN, from cells of slightly less and more volume with the shape and atoms relaxed, at 0 K", "program": "dft", "known_error": "In our tests of r²SCAN on nine mostly stiff crystals without moments, the gap's dE/d ln V was on average 1.0 eV from the measured one and its dE/dP 7 meV per GPa, though a soft crystal's error per GPa can be many times that."}, "notes": ["The slopes leave out spin–orbit coupling, which can change them.", "The remaining notes are on the crystal's structure and ground state.", "The gap in r²SCAN is typically 20 to 30% too narrow, by our tests."], "structure": {"cell": {"a": 10.36, "b": 5.153, "c": 7.182, "beta": 112.34}, "sites": [["Mg", "8f", 0.1356, 0.4837, 0.2354], ["Te", "4a", 0, 0, 0], ["O", "4e", 0, 0.8192, 0.25], ["O", "8f", 0.0775, 0.3189, 0.4562], ["O", "8f", 0.1778, 0.1403, 0.1425]], "relaxed_in": "r²SCAN", "starting_structure": "a calculated one from the Alexandria database"}, "values": {"gap_slope_with_pressure_meV_per_GPa": 45.4, "gap_slope_with_log_volume_eV": -6.3, "least_direct_gap_slope_with_log_volume_eV": -7.23, "hydrostatic_bulk_modulus_GPa": 139}, "ground_state": {"method": "r²SCAN", "program": "dft", "energy_above_hull_meV_per_atom": 10, "band_gap_eV": 3.27, "band_gap_with_spin_orbit_eV": 3.28, "magnetic_order": "none"}, "notes_on_the_results": {"notes": ["With 2% less and more volume (steps of 0.02 in ln V), and the shape and atoms relaxed, the pressure changes by +2.90 and −2.65 GPa, which is a bulk modulus of 139 GPa. Each 1% of volume changes a by 0.45%, b by 0.31% and c by 0.31%, and the angles too.", "The r²SCAN gap changes by +129 meV when squeezed and by −123 meV when stretched, so dE/d ln V is −6.30 eV and dE/dP is 45.4 meV per GPa.", "The least direct gap changes by +147 meV when squeezed and by −142 meV when stretched, so its dE/d ln V is −7.23 eV and its dE/dP is 52.2 meV per GPa."]}, "run_times": {"this_property": ["r²SCAN relaxation in a fixed cell, 7 runs (16 atoms, 245 k-points): from 10 s (1 step) to 22 s (4 steps) on 16 vCPUs (AMD EPYC), summing to 2.0 min.", "r²SCAN single point with band energies (16 atoms, 60 k-points, bands at 62 k-points): 12 s on 4 vCPUs (AMD EPYC).", "r²SCAN single point with band energies, 2 runs (16 atoms, 60 k-points): 8 s (bands at 62 k-points) and 8 s (bands at 61 k-points) on 16 vCPUs (AMD EPYC).", "Together these used 37 vCPU-minutes."]}}